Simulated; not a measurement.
{"formula": "Bi12SiO20", "space_group": "I23", "property": "refractive index and optical absorption", "method": {"name": "r²SCAN by independent particles, moved to HSE06's gap, without excitons, local fields, phonons or spin–orbit coupling", "program": "dft", "known_error": "In our tests on 54 crystals with direct gaps over 1.2 eV, it missed the refractive index measured below the gap by 3% on average, while Abbe numbers were about a quarter too high, and absorption near the edge was often only half the measured."}, "notes": ["If p, d or f levels of Bi form a band edge, spin–orbit coupling mixes them, which can brighten a weak or forbidden transition, though not one that parity forbids.", "The onsets share the error of HSE06's gap. In our tests on 56 compounds of Tl, Pb or Bi, HSE06 without spin–orbit coupling missed the measured gap by 0.5 eV on average, and was usually too wide.", "Coordinates of k are in the reciprocal axes of the conventional cell.", "The remaining notes are on the crystal's structure and ground state.", "With spin–orbit coupling a gap in r²SCAN is usually too narrow, so it needn't be nearer the real one than the gap without."], "caution": "Some of these results are doubtful; see the notes after them.", "structure": {"cell": {"a": 10.147}, "sites": [["Bi", "24f", 0.0162, 0.1759, 0.3178], ["Si", "2a", 0, 0, 0], ["O", "8c", 0.1972, 0.1972, 0.1972], ["O", "8c", 0.4061, 0.4061, 0.4061], ["O", "24f", 0.0136, 0.3667, 0.7503]], "relaxed_in": "r²SCAN", "starting_structure": "a measured one from the Crystallography Open Database"}, "values": {"refractive_index_at_long_wavelengths": 2.31, "electronic_permittivity": 5.36, "refractive_index_at_589_nm": 2.41, "abbe_number": 19, "onset_of_direct_absorption_at_1_per_μm_eV": 3.94, "onset_above_band_gap_eV": 0.33, "onset_of_direct_absorption_at_10_per_μm_eV": 4.29, "direct_absorption_at_589_nm_per_μm": 0, "efficiency_of_an_ideal_solar_cell_0.5_μm_thick_by_direct_absorption_percent": 0.0}, "measured": ["The measured optical gap is 3.25 eV, at an unstated temperature, by spectroscopic ellipsometry, on a single crystal, taken here to be of the form with space group I23 (Isik et al., Materials Science in Semiconductor Processing, 2020).", "The measured electronic permittivity is 5.7, from the refractive index (quoted by Biaggio et al., Physical Review Letters, 1997).", "A measured optical gap includes the effect of vibrations, which usually narrow it, by as much as 1 eV in the widest gaps. The exciton's binding lowers it too, and only some calculations include that. It can lie above a calculated one where the gap is indirect or forbidden, or where it is read from a Tauc plot, which depends on the kind of transition that is assumed.", "Measured: refractive index 2.5.", "Measured: refractive index 2.53 (at 633 nm).", "Measured: refractive index 2.54."], "ground_state": {"method": "r²SCAN", "program": "dft", "energy_above_hull_meV_per_atom": 0, "magnetic_order": "none"}, "notes_on_the_results": {"notes": ["Every transition is moved up by 0.70 eV, which makes the least direct gap 3.92 eV, as in HSE06. The band gap in HSE06 is 3.61 eV, and without phonons nothing is absorbed between the two.", "The transition across r²SCAN's least direct gap, at a point near k = (0.6, 0, 0), is weak: its Kane energy 2|p|²/m is 0.12 eV, as a mean over polarisations. The first transition at that point whose mean Kane energy is 1 eV or more lies 0.56 eV higher.", "Up to 11 eV, the mean ε₂, smoothed, has a peak of 8.3 at 6.6 eV.", "Spin–orbit coupling, which is left out, narrows the least direct gap by 0.42 eV, and may move the onsets by as much.", "The remaining notes are on the crystal's structure and ground state.", "The ground state's band edges weren't searched for again with spin–orbit coupling, so its gap with that may be too wide.", "Without spin–orbit coupling, a wide gap in r²SCAN of an oxide of Bi is typically within about 10% of the measured edge of absorption."]}, "run_times": {"this_property": ["HSE06 single point with band energies (33 atoms, 3×3×3 k-mesh, bands at 2 k-points): 2.4 min on 16 vCPUs (AMD EPYC).", "r²SCAN single point with independent-particle optics, 2 runs (33 atoms, 32 k-points): 54 s (1 k-point for the optics, 54 empty bands) and 15 min (107 empty bands) on 4 vCPUs (Intel Xeon).", "Together these used 1.7 vCPU-hours."]}}